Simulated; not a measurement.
{"formula": "Be2C", "space_group": "Fm-3m", "property": "relaxed structure and ground state", "method": {"name": "revPBE", "program": "dft", "in_general": "The crystal is relaxed with density functional theory in a plane-wave PAW code, using revPBE, a GGA functional, with spin. DFT starts from a learned potential's guess (PET-MAD or PET-OMat) where that lies near the starting structure, and from the starting structure too where the guess goes far. A few collinear magnetic orders are tried wherever a moment survives, and the relaxation keeps the starting symmetry unless such an order lowers it. All this is at 0 K, for perfectly ordered crystals, without zero-point energy, spin–orbit coupling, a Hubbard U or long-range dispersion forces."}, "structure": {"cell": {"a": 4.353}, "sites": [["Be", "8c", 0.25, 0.25, 0.25], ["C", "4a", 0, 0, 0]], "relaxed_in": "revPBE", "starting_structure": "a measured one from the Crystallography Open Database", "before_relaxation": {"space_group": "Fm-3m", "cell": {"a": 4.33}, "sites": [["Be", "8c", 0.25, 0.25, 0.25], ["C", "4a", 0, 0, 0]]}}, "values": {"volume_Å3_per_atom": 6.87, "density_g_per_cm3": 2.42, "formation_energy_eV_per_atom": -0.208, "band_gap_eV": 1.15, "least_direct_gap_eV": 4.16, "magnetic_order": "none"}, "measured": ["Measured at an unlisted temperature: a = 4.330 Å (Wyckoff, Crystal Structures, volume 1, 1963; COD 9009053). The relaxed volume is 1.6% larger."], "notes_on_the_results": {"notes": ["Relaxed Be₂C: space group Fm-3m, 3 atoms in the primitive cell, 6.87 Å³ per atom, 2.42 g/cm³", "Neighbours: Be has 4 C at 1.88 Å [BeC₄ tetrahedron]. C has 8 Be at 1.88 Å [CBe₈ cube]. The shortest Be–Be distance is 2.18 Å.", "Formation energy: −0.208 eV per atom, from hcp Be (space group P6_3/mmc) and graphite (space group P6_3/mmc).", "Magnetism: no moments survive from a start with parallel spins.", "Band gap (revPBE): 1.15 eV, indirect, from Γ to X. The least direct gap is 4.16 eV, at Γ."]}, "run_times": {"this_calculation": ["revPBE single point, 2 runs (3 atoms): 1 s (432 k-points, spin-polarised) and 1 s (12×12×12 k-mesh) on 4 vCPUs.", "revPBE relaxation (3 atoms, 432 k-points, 5 steps): 1 s on 4 vCPUs (AMD EPYC).", "revPBE single point with band energies, 3 runs (3 atoms, 432 k-points): from 1 s (bands at 96 k-points) to 1 s (bands at 6 k-points) on 4 vCPUs, summing to 3 s.", "Together these used 24 vCPU-seconds."]}}